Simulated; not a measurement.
{"formula": "Mo2Se3S", "space_group": "P3m1", "property": "large polarons", "method": {"name": "r²SCAN+rVV10, by Fröhlich's model and Feynman's solution of it, from the band masses, the Born charges and the vibrations at Γ, with the response to a field in r²SCAN", "program": "dft", "known_error": "In our tests on six simple semiconductors and halides, the electrons' coupling lay within 20% of the value that follows from measurements in five (listed by Devreese, arXiv:cond-mat/0004497) and was half of it in CuCl (whose measured phonon we took from memory), and holes, edges of d or f bands and compounds of Pb, Bi or Po weren't tested."}, "notes": ["Spin–orbit coupling is left out. Where the edge is made of the p, d or f levels of Se, it can change a mass severalfold, and the other values change with the mass.", "Masses are in electron masses, at the polar phonons' energy from each band edge, and α is the Fröhlich coupling. The model leaves out short-range forces, which can trap a carrier whatever its α."], "caution": "Some of these results are doubtful; see the notes after them.", "structure": {"cell": {"a": 3.271, "c": 12.923}, "sites": [["Mo", "1a", 0, 0, 0], ["Mo", "1b", "1/3", "2/3", 0.4902], ["Se", "1a", 0, 0, 0.361], ["Se", "1a", 0, 0, 0.6193], ["Se", "1b", "1/3", "2/3", 0.8699], ["S", "1b", "1/3", "2/3", 0.117]], "relaxed_in": "r²SCAN+rVV10", "starting_structure": "a calculated one from the Open Quantum Materials Database"}, "values": {"electron_frohlich_coupling": null, "electron_polaron_binding_meV": null, "electron_polaron_mass_m_e": null, "hole_frohlich_coupling": 0.03, "hole_polaron_binding_meV": 1.1, "hole_polaron_mass_m_e": 0.91, "mean_longitudinal_polar_phonon_meV": 36}, "ground_state": {"method": "r²SCAN+rVV10", "program": "dft", "energy_above_hull_meV_per_atom": 7, "magnetic_order": "none"}, "notes_on_the_results": {"notes": ["ε∞ is 12.69 and ε₀ is 13.0, and 1/ε∞ − 1/ε₀, as a mean over directions, is 0.00160. The longitudinal polar modes that screen most lie between 26 and 44 meV.", "Electrons, at K: the conductivity mass is 0.76, and α uses ⟨√m⟩² = 1.0. Summed over the polar modes, α is 0.03, and with a mean phonon of 36 meV the length √(ħ/2mω) is 10.1 Å. The polaron is bound by 1.1 meV, and its mass is 0.76. With the band's anisotropy, the coupling is taken to add to the polaron's mass as α = 0.05 would in a round band. By direction and band, the masses run from about 0.48 to 18 or more, so one mass stands for them only roughly. None of these numbers for the electrons counts as a value, since in r²SCAN+rVV10 another valley at H, or a flat stretch of the band, lies within 0.05 eV of their edge, and the model leaves that out.", "Holes, at Γ: the conductivity mass is 0.91, and α uses ⟨√m⟩² = 0.93. Summed over the polar modes, α is 0.03, and with a mean phonon of 36 meV the length √(ħ/2mω) is 10.7 Å. The polaron is bound by 1.1 meV, and its mass is 0.91.", "With so narrow a calculated gap, ε∞ and a light band's mass can be far off, and the polarons' values with them.", "The remaining notes are on the crystal's structure and ground state.", "At its size, the gap in r²SCAN+rVV10 is typically 20 to 40% too narrow, by our tests, and can be under half the real one."]}, "run_times": {"this_property": ["r²SCAN+rVV10 finite-difference Γ-point phonons with their ground state (6 atoms, 225 k-points): 26 s on 16 vCPUs (AMD EPYC).", "r²SCAN DFPT permittivity and Born charges with their ground state (6 atoms, 225 k-points, 225-point k-mesh for the density and further k-points of its own for the field's response): 12 s on 16 vCPUs (AMD EPYC).", "r²SCAN+rVV10 single point with band energies, 5 runs (6 atoms, 225 k-points): from 5 s (bands at 11 k-points) to 14 s (bands at 56 k-points) on 4 vCPUs (AMD EPYC), summing to 43 s.", "Together these used 13 vCPU-minutes."]}}